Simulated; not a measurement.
{"formula": "La3CuSn3", "space_group": "C2/m", "property": "electric field gradients and quadrupole couplings", "method": {"name": "r²SCAN", "program": "dft", "known_error": "In our tests on 74 crystals, 83 quadrupole couplings of various elements lay typically 10% from the measured ones, and within 25% four times in five, though small ones can be far off."}, "notes": ["The gradients are for atoms at rest. Vzz is the tensor's principal value of largest size. A coupling is the size of eQVzz/h, for the isotope's tabulated quadrupole moment Q (Stone, IAEA, INDC(NDS)-0833, 2021). A site's number counts its element's sites in the structure's order.", "Spin–orbit coupling is left out, which can move the gradients at and beside Sn. In our tests it moved some heavy elements' by next to nothing, and Bi's in Bi₂Se₃ by over half."], "caution": "Some of these results are doubtful; see the notes after them.", "values": {"sites": {"La1": {"Vzz_1e21_V_per_m2": 5.78, "asymmetry": 1.0, "isotope": "139La", "quadrupole_coupling_size_MHz": 28.8, "highest_NQR_line_MHz": 5.51}, "La2": {"Vzz_1e21_V_per_m2": -2.44, "asymmetry": 0.21, "isotope": "139La", "quadrupole_coupling_size_MHz": 12.2, "highest_NQR_line_MHz": 2.59}, "La3": {"Vzz_1e21_V_per_m2": -3.82, "asymmetry": 0.55, "isotope": "139La", "quadrupole_coupling_size_MHz": 19.0, "highest_NQR_line_MHz": 3.95}, "Cu": {"Vzz_1e21_V_per_m2": 0.86, "asymmetry": 0.2, "Vzz_axis": "towards a neighbouring Sn", "isotope": "63Cu", "quadrupole_coupling_size_MHz": 4.59, "highest_NQR_line_MHz": 2.31}, "Sn1": {"Vzz_1e21_V_per_m2": 16.3, "asymmetry": 0.52}, "Sn2": {"Vzz_1e21_V_per_m2": -15.4, "asymmetry": 0.24}, "Sn3": {"Vzz_1e21_V_per_m2": 15.1, "asymmetry": 0.43}}}, "structure": {"cell": {"a": 11.809, "b": 4.678, "c": 15.536, "beta": 110.11}, "sites": [["La", "4i", 0.0341, 0, 0.3876], ["La", "4i", 0.0955, 0, 0.9198], ["La", "4i", 0.2461, 0, 0.2317], ["Cu", "4i", 0.2652, 0, 0.604], ["Sn", "4i", 0.3489, 0, 0.4552], ["Sn", "4i", 0.3725, 0, 0.9228], ["Sn", "4i", 0.4609, 0, 0.7603]], "relaxed_in": "r²SCAN", "starting_structure": "a calculated one from the Alexandria database"}, "ground_state": {"method": "r²SCAN", "program": "dft", "energy_above_hull_meV_per_atom": 33, "magnetic_order": "none"}, "notes_on_the_results": {"notes": ["By Löwdin's projections, Cu's d orbitals hold 9.73 electrons, and dxy + dx²−y² − (dxz + dyz)/2 − dz² is −0.02, with z along the axis of Vzz. These counts move charge from anions to cations, so they compare only between sites with like neighbours, and to about 0.03 electron. A positive imbalance makes Vzz more positive, but uneven p orbitals, which aren't counted, often outweigh it.", "At La1, La2, La3, Sn1, Sn2 and Sn3, a coarser mesh of k-points may change the gradient by up to a quarter, or by 0.04 × 10²¹ V/m² where it is small.", "Where the asymmetry is near 1, Vzz's sign and axis say little."]}, "run_times": {"this_property": ["r²SCAN single point with electric field gradients, 2 runs (14 atoms): 19 s (288 k-points) and 44 s (540 k-points) on 16 vCPUs.", "r²SCAN single point (14 atoms, 288 k-points): 24 s on 16 vCPUs (AMD EPYC).", "Together these used 23 vCPU-minutes."]}}